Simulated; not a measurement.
{"formula": "KFeCl3", "space_group": "Pnma", "property": "altermagnetism and spin splitting", "method": {"name": "r²SCAN+U (U = 2.5 eV on Fe)", "program": "dft", "known_error": "Its classing of a given order agreed with a second analysis for all 137 antiferromagnets in our tests, and r²SCAN overstated the largest splitting by 40% in the one metal that we set against photoemission (Yang et al., arXiv:2405.12575)."}, "notes": ["These values belong to the calculated collinear order, which may well not be the real one, and another order would have others.", "A mean splitting is over a k-mesh with points where symmetry allows no splitting, which in our tests made it typically 5% too low, and can hide most of a small one.", "The remaining notes are on the crystal's structure and ground state.", "In our tests on five chlorides and bromides, the gap in r²SCAN with a U was up to 1.5 eV too narrow.", "r²SCAN+U can choose the wrong magnetic order, or give one to a crystal that really has none."], "caution": "Some of these results are doubtful; see the notes after them.", "structure": {"cell": {"a": 8.776, "b": 3.859, "c": 14.117}, "sites": [["K", "4c", 0.06, 0.25, 0.1732], ["Fe", "4c", 0.3363, 0.25, 0.9483], ["Cl", "4c", 0.2262, 0.25, 0.7954], ["Cl", "4c", 0.3237, 0.25, 0.5071], ["Cl", "4c", 0.478, 0.25, 0.099]], "relaxed_in": "r²SCAN+U (U = 2.5 eV on Fe)", "starting_structure": "a measured one from the Crystallography Open Database"}, "values": {"is_altermagnet": true, "largest_spin_moment_within_a_sphere_μB": 3.57, "wave_type": "d", "mean_splitting_in_the_top_1_eV_of_filled_states_eV": 0.001, "mean_splitting_in_the_bottom_1_eV_of_empty_states_eV": 0.0, "largest_splitting_in_those_filled_states_eV": 0.021, "is_clearly_below_other_sorts_of_order": false, "best_other_order_less_best_altermagnet_meV_per_magnetic_atom": 0.0}, "measured": ["Measured: ordered moment 4.1 μB (for Fe, 4.2 K, neutron diffraction).", "Measured: ordered moment 4.1 μB (for Fe, 4.2 K, neutron powder diffraction)."], "ground_state": {"method": "r²SCAN+U", "program": "dft", "energy_above_hull_meV_per_atom": 0, "magnetic_order": "antiferromagnetic", "kind_of_order_is_decided_in_this_method": false}, "notes_on_the_results": {"notes": ["In the calculated order, spins are parallel out to 6.63 Å, and opposed in all of the Fe–Fe pairs at 7.11 Å and in all at 7.47 Å. The real crystal's pattern can be another.", "It is an altermagnet, of d-wave type. No translation or inversion takes one spin's atoms to the other's, but a twofold screw rotation does. So the two spins' bands are split, with a sign that changes across two surfaces through Γ. Of the orders that were searched, the best that isn't an altermagnet lies within 0.5 meV per Fe of it, which is too close to rank. That compares the best order of each sort on the structure and k-points of the search's rougher runs, and so leaves out what each gains by relaxing. The two oppose about the same shares of the near pairs of spins, so a list of orders by those shares may show them as one. An order that alternates from cell to cell is no altermagnet. For each of the 7 distinct ways to double the cell, the one that is most like this order was also run, with no atom moved from this order's own relaxed structure. The lowest of those, which alternates across the (100) planes, lies within 0.5 meV per Fe of it, which is too close to rank. The energy that is given for the best other order counts the lowest of the doubled cells too.", "The splittings leave out spin–orbit coupling, and are between each band and the same band of the other spin at its k-point. The largest splitting found in the top 1 eV of the filled states is 0.021 eV, between −0.66 and −0.64 eV from the valence top, at a point near k = (0.2, 0, 0.17). Bands are paired in order of energy, which understates a splitting where they cross. Here k is in the reciprocal axes of the conventional cell.", "The remaining notes are on the crystal's structure and ground state.", "An atom of Fe has a shortest bond of 2.36 Å, against 2.49 in the starting structure.", "The magnetic order is undecided, since the lowest states are too close to rank with confidence."]}, "run_times": {"this_property": ["r²SCAN+U single point, 8 runs (spin-polarised): from 17 s (20 atoms, 48 k-points) to 45 s (40 atoms, 24 k-points) on 16 vCPUs (AMD EPYC), summing to 4.5 min."]}}